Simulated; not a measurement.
{"formula": "NpCl2F2", "space_group": "P-1", "property": "band gap", "method": {"name": "HSE06, without phonons or spin–orbit coupling", "program": "dft", "known_error": "We have no test on such magnets, and in our tests on four magnetic dioxides of actinides HSE06 missed the measured gap by 0.3 eV on average."}, "notes": ["Spin–orbit coupling, which is left out, splits a partly filled f shell, and may change this gap markedly.", "Coordinates of k are in the reciprocal axes of the conventional cell.", "The remaining notes are on the crystal's structure and ground state.", "A partly filled 5f shell has several states in r²SCAN, and a calculation can end in one that is up to 0.1 eV per atom above the lowest, with another gap and another ranking of the magnetic orders. An order of the 5f electrons can distort a crystal far more here than it really does: in our tests it strained a cubic one by 3.5%.", "The ground state's moments on neptunium are the spins alone, without the orbital moments that spin–orbit coupling brings. The real moments on neptunium, and their order, may be quite different, or they may vanish.", "r²SCAN puts the filled 5f levels of neptunium too high and the empty ones too low, so the real gap may be much wider than r²SCAN's, as it was by 1.5 to 2 eV in our tests of three dioxides.", "r²SCAN+rVV10 can choose the wrong magnetic order, or give one to a crystal that really has none."], "values": {"band_gap_eV": 3.3, "gap_type": "indirect", "valence_top_at": "Γ", "conduction_bottom_at": "zone-boundary point k = (0.5, −0.5, 0)", "least_direct_gap_eV": 3.34, "least_direct_gap_at": "Γ", "band_gap_with_spin_orbit_eV": null}, "structure": {"cell": {"a": 6.192, "b": 6.228, "c": 6.298, "alpha": 108.99, "beta": 90.91, "gamma": 106.91}, "sites": [["Np", "2i", 0.2214, 0.2957, 0.0358], ["Cl", "2i", 0.0044, 0.6279, 0.2794], ["Cl", "2i", 0.4488, 0.1915, 0.297], ["F", "2i", 0.0834, 0.9126, 0.8252], ["F", "2i", 0.4921, 0.6696, 0.1692]], "relaxed_in": "r²SCAN+rVV10", "starting_structure": "a calculated one, made by putting other elements into a structure from the Materials Project or the Crystallography Open Database and relaxing it with the learned potential PET-OMat"}, "ground_state": {"method": "r²SCAN+rVV10", "program": "dft", "energy_above_hull_meV_per_atom": 68, "band_gap_eV": 1.45, "band_gap_with_spin_orbit_eV": 1.33, "magnetic_order": "antiferromagnetic"}, "notes_on_the_results": {"notes": ["HSE06 with spin–orbit coupling isn't set up here for magnets. The change that the coupling makes in r²SCAN+rVV10 would leave a gap of 3.17 eV, but what it does to this partly filled shell there needn't hold in HSE06.", "The remaining notes are on the crystal's structure and ground state.", "The crystal's relaxation began in space group C2/m with 10 atoms in the primitive cell, and didn't keep that symmetry."]}, "run_times": {"this_property": ["HSE06 single point with band energies, 2 runs (10 atoms, 36 k-points, bands at 7 k-points, spin-polarised): 4.6 to 4.7 min each on 16 vCPUs.", "PBEsol+U single point, 3 runs (10 atoms, 18 k-points, spin-polarised): 20 s to 1.8 min each on 4 vCPUs (Intel Xeon), summing to 3.5 min.", "PBEsol+U search for the lowest filling of the orbitals (10 atoms, 18 k-points, spin-polarised, light settings): 2.6 min on 4 vCPUs (Intel Xeon).", "Together these used 2.9 vCPU-hours."]}}